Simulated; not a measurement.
{"formula": "Ba2Au4Ga3Sb", "space_group": "P-4m2", "property": "orbital make-up of the electronic states", "method": {"name": "r²SCAN, with Löwdin's projections of the states", "program": "our DFT code", "known_error": "In our tests on 61 crystals, our DFT code and VASP agreed within 0.05 eV on a centre and 1 point on a share nine times in ten, but another choice of orbitals often changes a share by 10 to 60% of itself, and typically moves a centre by 0.1 eV, or by 0.3 for an early metal's d and 0.7 for a metal's p."}, "notes": ["Our DFT code projects the states on free atoms' orbitals, made orthogonal by Löwdin's method, and our own script averages over energy, so counts and shares are approximate.", "A shell's centre is the mean energy of the middle 80% of its filled states, over all its element's atoms, and its marks are the means around their 10% and 90% points. Its count includes its share of the bonds, so a formally empty shell has one too.", "Energies are from the Fermi level, and states are counted down to −12 eV, or −17 for Ba 5p, Ga 4s, Ga 4p, Sb 5s and Sb 5p. A shell may have gaps between its marks, so its centre is a mean and needn't be a level. Weight in a distant band can pull a mark far out, and the centre too.", "Densities of states are of both spins, and are converged to about 5%, except beside narrow peaks and in dips. Those at the Fermi level are averaged over about 0.1 eV, so beside a steep edge they take in its tail.", "The rest of the states lies in shells that aren't named, such as most elements' outer s, or in no orbital, as between the atoms. Most metals' empty p shells aren't projected on, so their neighbours' counts and shares take in part of that weight.", "The empty d shell of Ba is projected on for the shares, and not for the counts.", "The d shell of Ba is wide enough to take in part of the neighbours' states, so its weight at the Fermi level can be too high.", "These states are calculated without spin–orbit coupling, which would split Au 5d, Ba 5p and Sb 5p."], "values": {"filled_shells": {"Ba 5p": {"electrons_per_atom": 6.0, "centre_eV": -13.76, "lower_mark_eV": -13.9, "upper_mark_eV": -12.9}, "Au 5d": {"electrons_per_atom": 9.6, "centre_eV": -4.96, "lower_mark_eV": -5.9, "upper_mark_eV": -3.8}, "Ga 4s": {"electrons_per_atom": 1.6, "centre_eV": -6.14, "lower_mark_eV": -8.5, "upper_mark_eV": -1.6}, "Ga 4p": {"electrons_per_atom": 2.4, "centre_eV": -3.0, "lower_mark_eV": -7.3, "upper_mark_eV": -0.3}, "Sb 5s": {"electrons_per_atom": 1.7, "centre_eV": -9.55, "lower_mark_eV": -11.0, "upper_mark_eV": -3.4}, "Sb 5p": {"electrons_per_atom": 3.8, "centre_eV": -3.28, "lower_mark_eV": -6.7, "upper_mark_eV": -0.8}}, "states_at_the_fermi_level_per_eV_per_atom": 0.57, "mean_states_per_eV_per_atom_in_ranges_from_the_fermi_level": {"−1.5 to 0 eV": 0.38, "−0.3 to 0 eV": 0.41, "0 to 0.3 eV": 0.57, "0 to 1.5 eV": 0.42}, "shares_at_the_fermi_level_percent": {"Ga 4p": 43, "Ba 5d": 24, "Au 5d": 9, "Sb 5p": 6, "Ga 4s": 4, "Sb 5s": 2, "the rest": 12}, "states_at_the_fermi_level_per_eV_per_atom_of_its_element": {"Ba 5d": 0.69, "Au 5d": 0.12, "Ga 4s": 0.081, "Ga 4p": 0.82, "Sb 5s": 0.096, "Sb 5p": 0.33}}, "structure": {"cell": {"a": 4.774, "c": 10.483}, "sites": [["Ba", "2g", 0, 0.5, 0.2453], ["Au", "1a", 0, 0, 0], ["Au", "1b", 0.5, 0.5, 0], ["Au", "2g", 0, 0.5, 0.6428], ["Ga", "1c", 0.5, 0.5, 0.5], ["Ga", "2g", 0, 0.5, 0.8901], ["Sb", "1d", 0, 0, 0.5]], "relaxed_in": "r²SCAN", "starting_structure": "a calculated one from the Alexandria database"}, "ground_state": {"method": "r²SCAN", "program": "our DFT code", "energy_above_hull_meV_per_atom": 63, "magnetic_order": "none"}, "notes_on_the_results": {"notes": ["Within 1.5 eV of the Fermi level the density of states, per eV and atom and averaged over about 0.1 eV, is highest (0.60) at +0.10 eV. Within 1.5 eV of the Fermi level it is lowest (0.30) at −0.30 eV."]}, "run_times": {"this_property": ["Our DFT code, r²SCAN single point with density of states, 2 runs (10 atoms, 256 k-points, 1,372-point k-mesh for the density of states): 29 to 51 s each on 16 vCPUs.", "Of these, the runs added for the analysis of the shells (methods run: r²SCAN) used 7.7 vCPU-minutes.", "Of these, the runs added for the analysis of the Fermi level (methods run: r²SCAN) used 14 vCPU-minutes.", "A calculation may also rest on runs that weren't added for it."]}}